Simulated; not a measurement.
{"formula": "Nb5Pt", "space_group": "Cmmm", "property": "Bader charges", "method": {"name": "r²SCAN, with Bader's analysis of the density", "program": "our DFT code", "known_error": "In our tests on over 100 crystals, our DFT code's and VASP's mean charges of an element differed by 0.01 e in the median, and by about 0.3 e at most, in perchlorates, where our DFT code's match a calculation with all the electrons."}, "notes": ["Sites are numbered by element in the order of the structure's list, and are given only where an element's atoms differ by 0.05 e or more.", "A Bader charge is not an oxidation state: in a salt it's usually smaller, and in an alloy it also counts how the atoms share the space.", "Our own script averages the atoms' charges, and gives any maximum of the density on a bond between two like atoms of a non-metal or metalloid to those atoms.", "Electrons between the atoms, as in an electride, count as an atom's unless the density has a maximum there.", "The values leave out spin–orbit coupling."], "caution": "The crystal's structure or ground state is in some doubt; see the notes after the results.", "structure": {"cell": {"a": 4.605, "b": 9.86, "c": 4.613}, "sites": [["Nb", "2a", 0, 0, 0], ["Nb", "4i", 0, 0.3325, 0], ["Nb", "4j", 0, 0.1657, 0.5], ["Pt", "2c", 0.5, 0, 0.5]], "relaxed_in": "r²SCAN", "starting_structure": "a calculated one from the Alexandria database"}, "values": {"mean_charges_e": {"Nb": 0.37, "Pt": -1.85}, "charges_of_unlike_sites_e": {"Nb1": 0.17, "Nb2": 0.44, "Nb3": 0.4}, "mean_basin_volumes_Å3": {"Nb": 16.4, "Pt": 22.9}}, "ground_state": {"method": "r²SCAN", "program": "our DFT code", "energy_above_hull_meV_per_atom": 86, "magnetic_order": "none"}, "notes_on_the_results": {"notes": ["The remaining notes are on the crystal's structure and ground state.", "Another structure of this formula, one from Alexandria in space group Cmmm too but with its atoms arranged differently, lies 24 meV per atom below the crystal."]}, "run_times": {"this_property": ["Our DFT code, r²SCAN single point with Bader charges (6 atoms, 864 k-points): 26 s on 4 vCPUs (AMD EPYC)."]}}